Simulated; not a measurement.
{"formula": "BiTaO4", "space_group": "Pnna", "property": "the electronic and static permittivities, Born charges and optical vibrations at Γ", "method": {"name": "the dielectric response, starting from the crystal as relaxed in r²SCAN", "program": "our DFT code", "run_in": "r²SCAN", "as_run": ["Our DFT code calculated the response to a field and the vibrations at Γ by perturbation theory in r²SCAN, for the relaxed crystal."], "by_quantity": ["birefringence: r²SCAN, of the electrons alone, at long wavelengths; in size", "refractive index: r²SCAN, of the electrons alone, at long wavelengths"], "in_general": "Perturbation theory gives the electronic permittivity and, except in most magnets, the Born charges. Where it can't take the ground state's functional, another stands in. Harmonic vibrations give the ions' part. Against measurements, r²SCAN's electronic permittivity was typically 5% off (HSE06's 2%), at worst 31% high or 66% low, and the top frequency 3%. Across 120 crystals, r²SCAN's static permittivity was typically 4% off below 20, and 21% above. Our DFT code gives the electrons' response and force constants. A repeat uses VASP. Our own scripts take slopes where runs give only forces or Berry phases, impose symmetry and sum rules, find the modes, and apply Gonze and Lee's formulas."}, "notes": ["Our DFT code calculated the response to a field and the vibrations at Γ by perturbation theory in r²SCAN, for the relaxed crystal."], "values": {"electronic_permittivity": 5.35, "static_permittivity": 57.4, "refractive_index": 2.314, "birefringence": 0.063, "lowest_optical_vibration_at_Γ_in_cm⁻¹": 29, "highest_vibration_at_Γ_without_the_longitudinal_shift_in_cm⁻¹": 902, "highest_vibration_at_Γ_with_the_longitudinal_shift_in_cm⁻¹": 902}, "structure": {"cell": {"a": 5.66, "b": 11.8, "c": 4.984}, "sites": [["Bi", "4c", 0.25, 0, 0.2209], ["Ta", "4d", 0.6363, 0.25, 0.25], ["O", "8e", 0.0848, 0.0977, 0.9123], ["O", "8e", 0.1435, 0.6959, 0.0059]], "relaxed_in": "r²SCAN", "starting_structure": "a measured one from the Crystallography Open Database"}, "notes_on_the_results": {"notes": ["Electronic permittivity ε∞, with the ions held: 5.36 along a, 5.50 along b and 5.20 along c, with a mean of 5.35. Well below the gap and above the vibrations, the mean gives a refractive index of 2.314, and the birefringence is 0.063.", "Born charges in e, as means over directions: Bi +4.39 (principal values +3.84, +4.19 and +5.13), Ta +7.54, O1 −2.88 (principal values −4.66, −2.88 and −1.09), O2 −3.09 (principal values −5.58, −2.31 and −1.37).", "Static permittivity, with the ions free and the cell held: 29.7 along a, 112 along b and 30.8 along c, with a mean of 57.4. Of the 52.1 that the ions add to the mean, 13.7 comes from the vibration at 29 cm⁻¹ (kinetic energy 67% Bi and 32% O), 12.6 from that at 97 cm⁻¹ (51% O, 34% Bi and 16% Ta) and 5.04 from that at 103 cm⁻¹ (67% O and 28% Bi). The polar vibrations' mean frequency, weighted by what each adds and taken over inverse squares, is 53 cm⁻¹.", "Optical vibrations at Γ, without the longitudinal shift, run from 29 to 902 cm⁻¹, and number 69. The lowest one's kinetic energy is 67% Bi and 32% O, and the highest one's 99% O. With the field that a long polar wave brings, the polar vibrations reach 766 cm⁻¹ at most, so the highest frequency is still the 902 of one that isn't polar."]}, "run_times": {"this_calculation": ["Our DFT code, r²SCAN DFPT Γ-point phonons, permittivity and Born charges with their ground state (24 atoms, 24 k-points, 6×6×6 k-mesh for the field's response in a reduced basis): 4.3 min on 16 vCPUs (AMD EPYC)."]}}